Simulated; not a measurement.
{"formula": "Ag3InGa2Se6", "space_group": "I-4", "property": "Pockels effect", "method": {"name": "r²SCAN perturbation theory for χ⁽²⁾, the Raman tensors and the Born charges, and r²SCAN+rVV10 finite displacements for the vibrations at Γ, in a clamped cell at 0 K and at low optical frequency", "program": "The DFT code, with our own scripts for combining those by Veithen, Gonze and Ghosez's formula", "known_error": "The error of these figures isn't known, since our tests against measurement counted no such run."}, "notes": ["The remaining notes are on the crystal's structure and ground state.", "r²SCAN+rVV10 puts Cu's and Ag's filled d levels too high, so such a compound's gap is typically 0.6 to 1.1 eV too narrow, and can close."], "caution": "Some of these results are doubtful; see the notes after them.", "values": {"largest_r_pm_per_V": null, "largest_n3r_pm_per_V": null, "largest_n3r_over_the_permittivity_along_the_field_pm_per_V": null}, "structure": {"cell": {"a": 6.027, "c": 33.686}, "sites": [["Ag", "2a", 0, 0, 0], ["Ag", "2c", 0, 0.5, 0.25], ["Ag", "4e", 0, 0, 0.3364], ["Ag", "4f", 0, 0.5, 0.5798], ["In", "4e", 0, 0, 0.166], ["Ga", "2b", 0, 0, 0.5], ["Ga", "2d", 0, 0.5, 0.75], ["Ga", "4f", 0, 0.5, 0.0804], ["Se", "8g", 0.2189, 0.2512, 0.46], ["Se", "8g", 0.229, 0.2606, 0.1204], ["Se", "8g", 0.2341, 0.2666, 0.7904]], "relaxed_in": "r²SCAN+rVV10", "starting_structure": "a calculated one from the Materials Project"}, "ground_state": {"method": "r²SCAN+rVV10", "program": "dft", "energy_above_hull_meV_per_atom": 1, "magnetic_order": "none"}, "notes_on_the_results": {"notes": ["This run failed a check, so its figures are only in these notes, as calculated, and aren't given as values. In r²SCAN+rVV10 the least direct gap is only 0.68 eV, under our limit of 0.7 eV, below which a response of third order depends strongly on the gap, and may not be converged.", "The electrons' response keeps r²SCAN's own gap, which is about 0.7 eV on its k-mesh, though a mesh can miss the band edges. The cell is clamped, as above its acoustic resonances, so the part that a piezoelectric strain adds is left out.", "r in pm/V, with its electrons' and its ions' parts in brackets, and x, y and z along a, b and c: r₄₁ = +4.02 (+2.91, +1.10), r₆₃ = +3.58 (+2.90, +0.68), r₅₁ = −0.88 (−0.85, −0.04), r₁₃ = −0.77 (−0.84, +0.07), and symmetry gives the rest.", "The largest coefficient for any polarisation of the light and direction of the field is 4.59 pm/V, for light polarised at θ = 52° from z and φ = −39° from x, and a field at θ = 60° from z and φ = −39° from x. The clamped permittivity along that field is 10.7.", "Of that coefficient, taken as positive, the electrons give +3.48 pm/V and the ions +1.11. The ions' largest parts come from the vibrations at 122 cm⁻¹ (+0.36 pm/V, with its kinetic energy 47% on Ag, 27% on Se, 15% on Ga and 11% on In), 150 cm⁻¹ (+0.28 pm/V, with 68% on Se, 19% on Ag and 13% on Ga) and 160 cm⁻¹ (+0.27 pm/V, with 68% on Se and 31% on Ag).", "The electrons' refractive index n at low frequency is 2.817 for light polarised across c and 2.809 along it. A field E changes the refractive index n by −n³rE/2.", "The product n³r reaches 102 pm/V, for about the same light and field as r.", "The ratio of n³r to the clamped permittivity along the field reaches 9.55 pm/V, for about the same light and field as r."]}, "run_times": {"this_property": ["r²SCAN DFPT Raman tensors and χ⁽²⁾ with their ground state (24 atoms, 4×4×4 k-mesh, 6×6×6 k-mesh for the density and further k-points of its own for the field's response): 2.5 h on 16 vCPUs (Intel Xeon).", "r²SCAN+rVV10 finite-difference Γ-point phonons with their ground state (24 atoms, 72 k-points): 21 min on 16 vCPUs (AMD EPYC).", "r²SCAN DFPT permittivity and Born charges with their ground state (24 atoms, 72 k-points, further k-points of its own for the field's response): 13 s on one H100 GPU.", "Together these used 46 vCPU-hours and 13 s of an H100."]}}